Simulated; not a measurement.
{"formula": "Cu2HfSe3", "space_group": "C2/m", "property": "point defect", "of": {"defect": "F on Se's site", "site": ["Se", "4i", 0.4161, 0, 0.6451]}, "method": {"name": "HSE06 supercell at one k-point, with the atoms held where r²SCAN left them after a search in PBEsol, and corrected for its size", "program": "VASP 6.6.1, with our DFT code for the band gap and the permittivities, and pydefect 0.10.1 for the correction"}, "notes": ["Charges from +1 to −1 were calculated, in a supercell of 48 atoms whose images lie 10.3 Å apart. There, at one mean-value k-point, away from Γ, VASP relaxed twelve defect structures with PBEsol, and then, with r²SCAN, the best at each charge that the defect held. A relaxation stops, often at its first step in the second functional, once it is predicted to gain under 4 meV more in the first or 8 meV in the second, and that gain is counted. One that runs out of steps may have up to 50 meV left. The size correction (after Kumagai and Oba) uses a static permittivity of 10 to 22 by axis. Of three sites it is on the one that is lowest at a charge of +1, by 0.12 and 0.81 eV in PBEsol. Its other charges were started only there, and on another site its levels may differ.", "Only the nearest neighbours are listed, so longer bonds may be left out.", "A shallow level's depth isn't the hybrid's own, since the model takes its mass and permittivity from the study in r²SCAN.", "The remaining notes are on the crystal's structure and ground state.", "r²SCAN puts Cu's and Ag's filled d levels too high, so such a compound's gap is typically 0.6 to 1.1 eV too narrow, and can close."], "caution": "Some of these results are doubtful; see the notes after them.", "structure": {"cell": {"a": 19.151, "b": 3.855, "c": 6.842, "beta": 96.83}, "sites": [["Cu", "4i", 0.045, 0, 0.1596], ["Cu", "4i", 0.2906, 0, 0.5587], ["Hf", "4i", 0.3524, 0, 0.9525], ["Se", "4i", 0.0848, 0, 0.8328], ["Se", "4i", 0.2459, 0, 0.2153], ["Se", "4i", 0.4161, 0, 0.6451]], "relaxed_in": "r²SCAN", "starting_structure": "a calculated one, made by putting other elements into a structure from the Materials Project or the Crystallography Open Database and relaxing it with the learned potential PET-OMat"}, "values": {"host_band_gap_eV": 1.27, "stable_charges": [1, 0], "transition_levels": [{"charges": "+1/0", "above_valence_band_eV": 1.21, "below_conduction_band_eV": 0.06, "kind": "shallow donor"}]}, "ground_state": {"method": "r²SCAN", "program": "our DFT code", "energy_above_hull_meV_per_atom": 0, "magnetic_order": "none"}, "notes_on_the_results": {"notes": ["VASP then ran HSE06 on two of the defect's structures and on the perfect cell, with the atoms held. Those are the states that were stable in r²SCAN or might become so, and the hybrid hasn't tested any other charge. The valence-band top is the perfect cell's highest level, moved by r²SCAN's step from its k-point to the true top, and the gap of 1.3 eV is HSE06's by our DFT code. These values leave out spin–orbit coupling, which narrows the ground state's gap by 0.04 eV.", "As the Fermi level rises through the gap, the defect's charge goes from +1 to 0. (+1/0) is shallow: no deeper state of its electron was found, and a hydrogen-like model with a calculated band mass of 0.8 free-electron masses binds it by roughly 0.057 eV. No negative state was found to be stable in the gap.", "Counting from the valence-band top, the study from r²SCAN's energies, in the same gap, has (+1/0) shallow, about 0.057 eV from the conduction-band bottom by a hydrogen-like model.", "At a charge of +1, it has 1 Hf at 1.92 Å, where Se had 3 Cu at 2.41 Å and 1 Hf at 2.55 Å (of which 3 Cu are now 2.73 to 2.79 Å away), and lies 0.7 Å off the site.", "At a charge of −1 the extra electrons spread widely from each of the search's usual starting structures that settled in PBEsol, whose conduction band lies too low. A DX centre isn't ruled out."], "on_the_method": {"known_error": "Twenty donors' levels were 0.13 eV from measured ones on average, but the eight deeper than 0.1 eV were 0.3 off and the worst 1.2."}}, "run_times": {"this_property": ["Our DFT code, r²SCAN single point (12 atoms, 36 k-points): 31 s on 4 vCPUs (Intel Xeon).", "Our DFT code, HSE06 single point with band energies (12 atoms, 64 k-points, bands at 3 k-points): 5.1 min on 16 vCPUs (Intel Xeon).", "Our DFT code, r²SCAN single point with band energies (12 atoms, 100 k-points, bands at 4 k-points): 23 s on 4 vCPUs (Intel Xeon).", "Our DFT code, r²SCAN DFPT Γ-point phonons, permittivity and Born charges with their ground state (12 atoms, 135 k-points, 600-point k-mesh for the density and further k-points of its own for the field's response): 11 min on 16 vCPUs (Intel Xeon).", "pydefect, finite-size charge corrections, 13 runs: 1 to 2 s each on 4 vCPUs, summing to 25 s.", "Its runs, timed or not, include those on the perfect crystal, and the semilocal search for the defect's structures."]}}